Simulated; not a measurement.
{"formula": "Hg3ZnTe4", "space_group": "I-42m", "property": "band gap", "method": {"name": "HSE06, without phonons or spin–orbit coupling, but for the values that name the coupling", "program": "dft"}, "notes": ["The change that spin–orbit coupling makes to the gap is from HSE06 made self-consistent with it.", "The gap with the coupling is the one to compare with measurement.", "In our tests on 16 gaps under 4 eV, HSE06 with the coupling was 0.2 eV narrower than measured on average, and it can be 1 eV narrower in an ionic crystal."], "caution": "Some of these results are doubtful; see the notes after them.", "values": {"band_gap_eV": 0.47, "gap_type": "direct", "valence_top_at": "Γ", "conduction_bottom_at": "Γ", "least_direct_gap_eV": 0.47, "band_gap_with_spin_orbit_eV": 0.17, "least_direct_gap_with_spin_orbit_eV": 0.17}, "structure": {"cell": {"a": 6.412, "c": 12.804}, "sites": [["Hg", "2a", 0, 0, 0], ["Hg", "4d", 0, 0.5, 0.25], ["Zn", "2b", 0, 0, 0.5], ["Te", "8i", 0.2372, 0.2372, 0.3805]], "relaxed_in": "r²SCAN+rVV10", "starting_structure": "a calculated one from the Alexandria database"}, "ground_state": {"method": "r²SCAN+rVV10", "program": "dft", "energy_above_hull_meV_per_atom": 4, "band_gap_eV": 0.0, "band_gap_with_spin_orbit_eV": 0.0, "magnetic_order": "none"}, "notes_on_the_results": {"notes": ["In so narrow a gap the coupling may have inverted the bands, which this calculation doesn't check.", "The remaining notes are on the crystal's structure and ground state.", "The ground state's bands, in r²SCAN+rVV10, touch or overlap only slightly, and that functional can close a real gap."], "on_the_method": {"known_error": "In our tests on 27 semiconductors to which it gave under 1 eV, HSE06 missed the measured gap by 0.2 eV on average."}}, "run_times": {"this_property": ["HSE06 single point, 2 runs (8 atoms): 14 s (75 k-points) and 14 s (32 k-points) on 16 vCPUs (AMD EPYC).", "HSE06 single point with band energies, 2 runs (8 atoms, bands at 3 k-points): 28 s (32 k-points) and 51 s (75 k-points) on 16 vCPUs (AMD EPYC).", "HSE06+SOC single point (8 atoms, 75 k-points): 2.1 min on 16 vCPUs (AMD EPYC).", "HSE06+SOC single point with band energies, 2 runs (8 atoms, 75 k-points, bands at 3 k-points): 3.6 to 4.2 min each on 32 vCPUs (AMD EPYC).", "Together these used 5.2 vCPU-hours."]}}